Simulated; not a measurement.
{"film": "amorphous In–Ga–Zn oxide (In:Ga:Zn = 2:1:3)", "defect": "an oxygen vacancy", "method": "Plane-wave PAW DFT in VASP 6.6.1, with the potentials In_d, Ga_d_GW, Zn, O and H, at 450 eV, in a periodic amorphous cell of about 72 metal atoms, made self-consistent at the one k-point (¼, ¼, ¼). Each run begins with a rough one in PBEsol, which in a charged cell gives a BRMIX warning, as it starts from neutral atoms. Every run is a single point at a structure that r²SCAN relaxed in our DFT code, in a cell that a learned potential had quenched. A defect's structure is a minimum from a search about one site. It needn't be the lowest there, nor its charge the stable one. The cell has one defect for about 100 O, and a uniform background cancels any charge. Its O are matched to the perfect film's by the least movement, which also names any vacant site, and a distance from the defect is from the nearest of that site and its H. r²SCAN and LAK are meta-GGAs, and HSE06 is a screened hybrid. A shift is a core electron's binding energy, as XPS sees it, less its element's mean in the perfect cell. An initial-state shift has no hole, and is that of the depth of r²SCAN's 1s level, for the metals too. A shift with the hole comes from the cost in total energy of taking an electron from one atom's O 1s, In 3d, Ga 2p or Zn 2p shell and out of the cell, while the valence electrons relax, without spin, and the atoms and the other core electrons are held. That cost less the 1s level's depth is set against its mean over eight O, or two atoms of that metal, drawn at random from the perfect cell, and the difference is added to the initial-state shift. A defect's cell is aligned with the perfect one on the levels of the half of the atoms that lie furthest from the defect. The atoms described are any hydroxyl's O, the nearest metal to any H on metal and, where electrons are trapped, the nearby metal or pair of metals whose spheres gain most s electrons in r²SCAN. Beside an H, those must also match the metals that hold the electrons in our DFT code. If that leaves no O or no metal, the most changed one is added, which is that within 4 Å whose 1s level the defect moves most, up or down. In, Ga and Zn count as bonded to O within 2.65, 2.35 and 2.5 Å, and to H within 2.45, 2.2 and 2.25, and H to O within 1.3.", "film's_making": "The film is modelled by 7 cubic, periodic and stoichiometric cells of 162 atoms, with no surface and no hydrogen of their own. A learned potential cooled each from a melt, at 10 K/ps from 1,900 to 700 K, at no pressure. 3 more of this film's cells were dropped for beginning to crystallise. r²SCAN relaxed the cells to zero pressure, though a cube keeps a shear stress of about 1 GPa, and aged them: it put a vacancy (neutral, and +2) or a proton at each O, or a hydride beside each metal atom, relaxed, undid that and relaxed again, and kept any form that was over 0.04 eV lower with no O–O or metal–metal bond. A wider search can still find lower ones. A sputtered or ALD film isn't made so, and its structure may differ.", "known_errors": "An initial-state shift can have the wrong sign beside a defect: in our first 450 or so defects, r²SCAN's hole added 0.4 to 1.0 eV at a hydroxyl, and took 0.3 to 1.0 eV from a metal with trapped electrons, 0.2 ± 0.1 from a hydride's metal and 0.1 ± 0.2 from an O beside a vacancy. Beside a charged defect that was alone, with no free carriers, the shifts would be roughly 0.2 eV higher for each positive charge and lower for each negative one, which can be 100% of them, and that isn't added. The few drawn atoms leave the zero of the shifts with a hole unsure by about 0.04 eV, or 8% of a shift of 0.5 eV. In five defects' cells, a cutoff of 600 eV or four k-points moved r²SCAN's shifts by at most 0.01 eV, or 2% of their mean size. Between gases, such shifts were within about 5% of those of PySCF with all electrons, though each metal had only two or three gases. No larger cell was tried, and no second code has repeated a film.", "lab_check": "Against hydroxyls' measured O 1s shifts in eight crystalline hydroxides and oxyhydroxides, r²SCAN's were 14% (0.16 eV) off on average, mostly too small, which passes our bar of 25%. LAK's and HSE06's were 12% off. In amorphous InGaZnO₄, ZnGa₂O₄ and ZnAl₂O₄, seven separations of O 1s from a metal's line, less the same in that metal's own oxide, were 92% (0.23 eV) off in r²SCAN, which misses that bar, though the sources themselves scatter by 0.1 to 0.3 eV. The shifts of metal–metal bonds in GaSe and InSe had the right sign and were 33% too small, but are too few for a test. No shift at a vacancy or a hydride was checked.", "series": "XPS shifts: oxygen vacancies in amorphous In–Ga–Zn oxide (In:Ga:Zn = 2:1:3)", "cell": {"name": "cell 1, site 112", "atoms_with_no_defect": "In24 Ga12 Zn36 O90", "side_Å": 12.56, "film's_density_g/cm³": 6.06}, "charge": "+2", "metals_about_the_vacant_site_in_the_perfect_film": "In2GaZn", "atoms_within_4_Å_of_the_defect_or_described_below,_by_their_numbers_in_this_cell,_xyz_in_Å": "the vacant site: 0.00 0.00 0.00; O 129: 0.00 -0.93 1.49; In 3: 0.17 -2.13 -0.27; Ga 34: -1.30 0.29 1.84; O 98: -1.22 -1.27 -1.49; In 9: -1.51 0.90 -1.52; O 150: -2.29 1.06 0.48; O 100: 2.13 -1.07 -1.26; Zn 54: 2.80 0.65 -0.53; O 157: 0.19 0.65 -2.95; O 95: -0.48 1.70 2.66; O 133: -0.48 2.92 -1.34; Zn 44: 1.97 0.64 2.71; Ga 30: 1.87 -0.11 -2.87; O 148: 3.07 1.18 1.23; Zn 36: 1.25 2.54 -2.17; Zn 68: 0.78 -1.88 3.05; O 80: 1.52 -3.28 0.84; Ga 33: -2.95 -1.90 -1.67; O 144: 2.80 1.47 -2.32", "about_this_form": ["The film doesn't go back once this defect is undone, so its changes include a lasting rearrangement."], "atoms": [{"line": "O 1s of atom 144", "is": "the most changed O within 4 Å", "neighbours_(and_how_many_O_each_metal_has)": "Zn at 1.89 Å (5 O), Ga at 1.92 Å (4 O), Zn at 1.97 Å (4 O), In at 2.45 Å (6 O)", "from_the_defect_Å": 3.93, "in_the_perfect_film": "Ga at 1.85 Å (4 O), Zn at 1.87 Å (4 O), In at 2.21 Å (5 O)", "moved_from_there_Å": 0.24, "initial-state_shift_in_r²SCAN_eV": 0.14, "of_which_the_change_from_the_perfect_film_eV": 0.41, "shift_with_the_hole_eV": {"r²SCAN": 0.2, "LAK": 0.21, "HSE06": 0.21}}, {"line": "Zn 2p of atom 44", "is": "the most changed metal within 4 Å", "neighbours": "O at 1.92, 1.99 and 2.00 Å; nearest metal Zn at 2.80 Å", "from_the_defect_Å": 3.41, "in_the_perfect_film": "O at 1.95, 1.96, 1.98 and 2.02 Å; nearest metal Zn at 2.88 Å", "moved_from_there_Å": 0.18, "initial-state_shift_in_r²SCAN_eV": 0.55, "of_which_the_change_from_the_perfect_film_eV": 0.43, "shift_with_the_hole_eV": {"r²SCAN": 0.7, "LAK": 0.77, "HSE06": 0.75}}], "other_atoms_within_4_Å": {"columns": "the atom (and its neighbours), its distance from the defect in Å, its initial-state shift in r²SCAN, and the change in that from the perfect film, in eV", "rows": ["O 129 (InGaZn, was InGaZn2) 1.76 0.17 0.06", "In 3 (6 O) 2.15 -0.14 -0.34", "Ga 34 (4 O, was 5 O) 2.27 -0.34 -0.17", "O 98 (In2Ga) 2.31 0.10 0.05", "In 9 (6 O, was 5 O) 2.33 0.49 0.18", "O 150 (InGaZn, was GaZn2) 2.57 0.04 -0.14", "O 100 (In2GaZn, was InGaZn) 2.69 0.51 0.35", "Zn 54 (4 O, was 3 O) 2.93 0.56 -0.37", "O 157 (In2GaZn, was In2Ga) 3.03 -0.12 0.25", "O 95 (InGaZn) 3.19 -0.03 0.07", "O 133 (In2GaZn) 3.25 -0.02 0.01", "Ga 30 (4 O) 3.43 0.10 0.23", "O 148 (InZn3) 3.51 0.51 0.02", "Zn 36 (5 O, was 4 O) 3.57 0.15 -0.08", "Zn 68 (4 O) 3.66 0.10 0.05", "O 80 (In2Ga2) 3.72 -0.21 0.00", "Ga 33 (4 O) 3.89 -0.05 0.13"]}, "initial-state_shifts_in_r²SCAN_of_the_cell's_89_O": {"mean_change_from_the_perfect_film_of_the_10_within_4_Å_eV": 0.11, "greatest_eV": {"here": 0.67, "at_the_same_sites_in_the_perfect_film": 0.59}, "number_over_+0.8_eV": {"here": 0, "at_the_same_sites_in_the_perfect_film": 0}}, "rough_addition_to_the_shifts_beside_the_defect_if_it_were_alone,_with_no_background_or_free_carriers,_as_a_point_charge_in_the_film's_calculated_static_permittivity_eV": 0.37, "mean_seconds_for_one_hole_on_16_vCPUs,_with_the_last_two_starting_from_r²SCAN's_orbitals": {"the start in PBEsol": 168, "r²SCAN": 280, "LAK": 346, "HSE06": 2344}, "run_times": ["r²SCAN ground state, with core levels and field gradients, in VASP, 2 runs (161 to 162 atoms): 494 to 709 s each on 16 vCPUs (AMD EPYC, Intel Xeon).", "single points with a core hole in r²SCAN, then LAK, then HSE06, in VASP, 2 runs (161 atoms): 3,106 to 3,176 s each on 16 vCPUs (AMD EPYC).", "LAK ground state, with core levels and field gradients, in VASP (161 atoms): 472 s on 16 vCPUs (AMD EPYC).", "HSE06 ground state, with core levels and field gradients, in VASP (161 atoms): 3,930 s on 16 vCPUs (AMD EPYC)."]}